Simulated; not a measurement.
{"formula": "TiCoRuGe", "space_group": "F-43m", "property": "orbital make-up of the electronic states", "method": {"name": "r²SCAN, with Löwdin's projections of the states", "program": "our DFT code", "known_error": "In our tests on 61 crystals, our DFT code and VASP agreed within 0.05 eV on a centre and 1 point on a share nine times in ten, but another choice of orbitals often changes a share by 10 to 60% of itself, and typically moves a centre by 0.1 eV, or by 0.3 for an early metal's d and 0.7 for a metal's p."}, "notes": ["Our DFT code projects the states on free atoms' orbitals, made orthogonal by Löwdin's method, and our own script averages over energy, so counts and shares are approximate.", "A shell's centre is the mean energy of the middle 80% of its filled states, over all its element's atoms, and its marks are the means around their 10% and 90% points. Its count includes its share of the bonds, so a formally empty shell has one too.", "Energies are from the Fermi level, and states are counted down to −12 eV, or −17 for Ti 3d, Ge 4s and Ge 4p. A shell may have gaps between its marks, so its centre is a mean and needn't be a level. Weight in a distant band can pull a mark far out, and the centre too.", "Densities of states are of both spins, and are converged to about 5%, except beside narrow peaks and in dips. Those at the Fermi level are averaged over about 0.1 eV, so beside a steep edge they take in its tail.", "The rest of the states lies in shells that aren't named, such as most elements' outer s, or in no orbital, as between the atoms. Most metals' empty p shells aren't projected on, so their neighbours' counts and shares take in part of that weight.", "The remaining notes are on the crystal's structure and ground state.", "r²SCAN puts the magnetic metals Cr, Fe and Co too low in energy beside many of their compounds, so one that has been made can seem unstable, most of all where that element is among its competing phases.", "r²SCAN can give a metal moments that are too large, or that the real one lacks, and can choose the wrong order."], "structure": {"cell": {"a": 5.949}, "sites": [["Ti", "4a", 0, 0, 0], ["Co", "4c", 0.25, 0.25, 0.25], ["Ru", "4d", 0.75, 0.75, 0.75], ["Ge", "4b", 0.5, 0.5, 0.5]], "relaxed_in": "r²SCAN", "starting_structure": "a calculated one from the Open Quantum Materials Database"}, "values": {"filled_shells": {"Ti 3d": {"electrons_per_atom": 2.9, "centre_eV": -2.73, "lower_mark_eV": -5.6, "upper_mark_eV": -1.0}, "Co 3d": {"electrons_per_atom": 7.9, "centre_eV": -2.45, "lower_mark_eV": -4.3, "upper_mark_eV": -1.1}, "Ru 4d": {"electrons_per_atom": 7.5, "centre_eV": -2.97, "lower_mark_eV": -5.4, "upper_mark_eV": -1.3}, "Ge 4s": {"electrons_per_atom": 1.3, "centre_eV": -10.28, "lower_mark_eV": -11.1, "upper_mark_eV": -5.9}, "Ge 4p": {"electrons_per_atom": 3.1, "centre_eV": -4.65, "lower_mark_eV": -6.5, "upper_mark_eV": -1.6}}, "states_at_the_fermi_level_per_eV_per_atom": 0.34, "mean_states_per_eV_per_atom_in_ranges_from_the_fermi_level": {"−1.5 to 0 eV": 0.61, "−0.3 to 0 eV": 0.32, "0 to 0.3 eV": 0.41, "0 to 1.5 eV": 0.72}, "shares_at_the_fermi_level_percent": {"Ti 3d": 29, "Co 3d": 25, "Ru 4d": 24, "Ge 4p": 14, "Ge 4s": 1, "the rest": 7}, "states_at_the_fermi_level_per_eV_per_atom_of_its_element": {"Ti 3d": 0.4, "Co 3d": 0.34, "Ru 4d": 0.33, "Ge 4s": 0.015, "Ge 4p": 0.2}}, "ground_state": {"method": "r²SCAN", "program": "our DFT code", "energy_above_hull_meV_per_atom": 86, "magnetic_order": "antiferromagnetic"}, "notes_on_the_results": {"notes": ["Within 1.5 eV of the Fermi level the density of states, per eV and atom and averaged over about 0.1 eV, is highest (2.23) at +1.25 eV. Within 1.5 eV of the Fermi level it is lowest (0.042) at +0.75 eV."]}, "run_times": {"this_property": ["Our DFT code, r²SCAN single point with density of states (8 atoms, 486 k-points, 2,816-point k-mesh for the density of states, spin-polarised): 88 s on 16 vCPUs (Intel Xeon)."]}}